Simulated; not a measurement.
{"formula": "Ba3NiOs2O9", "space_group": "P-3m1", "property": "electric field gradients and quadrupole couplings", "method": {"name": "r²SCAN+U (U = 2.4 eV on Ni)", "program": "dft", "known_error": "These runs use the DFT code's usual PAW data, as the ground state did."}, "notes": ["The gradients are for atoms at rest. Vzz is the tensor's principal value of largest size. A coupling is the size of eQVzz/h, for the isotope's tabulated quadrupole moment Q (Stone, IAEA, INDC(NDS)-0833, 2021). A site's number counts its element's sites in the structure's order.", "Spin–orbit coupling is left out, which can move the gradients at and beside Os. In our tests it moved some heavy elements' by next to nothing, and Bi's in Bi₂Se₃ by over half.", "We haven't compared a gradient at Os with measurement, so the known error doesn't cover it.", "The gradients are those of the magnetic state, whose order, uneven filling of the orbitals or slight distortion can give a site a gradient or an asymmetry that the structure's symmetry forbids. Where it makes a site's atoms differ, the largest is given. An NQR line leaves out the hyperfine field of that order, which would split it.", "The gradient at Os depends on how its open d shell is filled, which spin–orbit coupling, left out here, can change. In our tests on four salts of Fe with nearly degenerate d orbitals, the splittings were mostly 1.6 to 3 times too large.", "The remaining notes are on the crystal's structure and ground state.", "With spin–orbit coupling a gap in r²SCAN+U is usually too narrow, so it needn't be nearer the real one than the gap without.", "The magnetic orders were compared without spin–orbit coupling, which is strong on Os, and can change which is lowest.", "r²SCAN+U can choose the wrong magnetic order, or give one to a crystal that really has none."], "caution": "The crystal's structure or ground state is in some doubt; see the notes after the results.", "structure": {"cell": {"a": 5.695, "c": 6.987}, "sites": [["Ba", "1a", 0, 0, 0], ["Ba", "2d", "1/3", "2/3", 0.3419], ["Ni", "1b", 0, 0, 0.5], ["Os", "2d", "1/3", "2/3", 0.8336], ["O", "3e", 0.5, 0, 0], ["O", "6i", 0.1726, 0.8274, 0.6758]], "relaxed_in": "r²SCAN+U (U = 2.4 eV on Ni)", "starting_structure": "a calculated one, made by putting other elements into a structure from the Materials Project or the Crystallography Open Database and relaxing it with the learned potential PET-OMat"}, "values": {"sites": {"Ba1": {"Vzz_1e21_V_per_m2": -2.55, "asymmetry": 0.0, "isotope": "137Ba", "quadrupole_coupling_size_MHz": 14.5, "highest_NQR_line_MHz": 7.27}, "Ba2": {"Vzz_1e21_V_per_m2": 1.46, "asymmetry": 0.0, "isotope": "137Ba", "quadrupole_coupling_size_MHz": 8.32, "highest_NQR_line_MHz": 4.16}, "Ni": {"Vzz_1e21_V_per_m2": 0.0}, "Os": {"Vzz_1e21_V_per_m2": -0.96, "asymmetry": 0.0, "Vzz_axis": "along c", "isotope": "189Os", "quadrupole_coupling_size_MHz": 20.0, "highest_NQR_line_MHz": 9.98}, "O1": {"Vzz_1e21_V_per_m2": 9.44, "asymmetry": 0.0, "isotope": "17O", "quadrupole_coupling_size_MHz": 5.84, "highest_NQR_line_MHz": 1.75}, "O2": {"Vzz_1e21_V_per_m2": 9.8, "asymmetry": 0.01, "isotope": "17O", "quadrupole_coupling_size_MHz": 6.07, "highest_NQR_line_MHz": 1.82}}}, "ground_state": {"method": "r²SCAN+U", "program": "dft", "energy_above_hull_meV_per_atom": 0, "magnetic_order": "antiferromagnetic"}, "notes_on_the_results": {"notes": ["By Löwdin's projections in the DFT code, Os's d orbitals hold 5.79 electrons, and dxy + dx²−y² − (dxz + dyz)/2 − dz² is −0.01, with z along the axis of Vzz. These counts move charge from anions to cations, so they compare only between sites with like neighbours, and to about 0.03 electron. A positive imbalance makes Vzz more positive, but uneven p orbitals, which aren't counted, often outweigh it.", "At Ni, Vzz is under 0.005 in size, and is counted as zero.", "The remaining notes are on the crystal's structure and ground state.", "The ground state's band edges weren't searched for again with spin–orbit coupling, so its gap with that may be too wide.", "The crystal has moments on Os, which has no U, and in our tests on such compounds the gap in r²SCAN+U was typically a third of HSE06's."]}, "run_times": {"this_property": ["r²SCAN+U single point with electric field gradients (30 atoms, 144 k-points, spin-polarised): 3.5 min on 4 vCPUs (Intel Xeon).", "r²SCAN+U single point (30 atoms, 144 k-points, spin-polarised): 66 s on 16 vCPUs (Intel Xeon).", "Together these used 32 vCPU-minutes."]}}